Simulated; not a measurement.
{"formula": "Ba2FeSe3", "space_group": "Pnma", "property": "Bader charges", "method": {"name": "r²SCAN+rVV10, with Bader's analysis of the density", "program": "our DFT code", "known_error": "In our tests on over 100 crystals, our DFT code's and VASP's mean charges of an element differed by 0.01 e in the median, and by about 0.3 e at most, in perchlorates, where our DFT code's match a calculation with all the electrons."}, "notes": ["Sites are numbered by element in the order of the structure's list, and are given only where an element's atoms differ by 0.05 e or more.", "A Bader charge is not an oxidation state: in a salt it's usually smaller, and in an alloy it also counts how the atoms share the space.", "Our own script averages the atoms' charges, and gives any maximum of the density on a bond between two like atoms of a non-metal or metalloid to those atoms.", "The remaining notes are on the crystal's structure and ground state.", "r²SCAN's large moments can open a gap in a chalcogenide or pnictide of Fe, Co or Ni that is really a metal, as FeSe is, though a real gap may also be over twice as wide.", "r²SCAN+rVV10 can choose the wrong magnetic order, or give one to a crystal that really has none."], "values": {"mean_charges_e": {"Ba": 1.44, "Fe": 0.84, "Se": -1.24}, "charges_of_unlike_sites_e": {"Se1": -1.25, "Se2": -1.19, "Se3": -1.28}, "mean_basin_volumes_Å3": {"Ba": 27.3, "Fe": 14.6, "Se": 35.8}}, "structure": {"cell": {"a": 12.573, "b": 4.394, "c": 12.773}, "sites": [["Ba", "4c", 0.0108, 0.25, 0.1754], ["Ba", "4c", 0.1758, 0.25, 0.5198], ["Fe", "4c", 0.2561, 0.25, 0.802], ["Se", "4c", 0.1327, 0.25, 0.9478], ["Se", "4c", 0.2733, 0.25, 0.2127], ["Se", "4c", 0.4419, 0.25, 0.8613]], "relaxed_in": "r²SCAN+rVV10", "starting_structure": "a calculated one from the Open Quantum Materials Database"}, "ground_state": {"method": "r²SCAN+rVV10", "program": "our DFT code", "energy_above_hull_meV_per_atom": 15, "magnetic_order": "antiferromagnetic"}, "notes_on_the_results": {"notes": ["The remaining notes are on the crystal's structure and ground state.", "An estimate puts this formula's other structure higher. It rests on a stored DFT result in our DFT code's r²SCAN, shifted by a fit to the scale of our DFT code's r²SCAN+rVV10. Only the shift depends on a structure that a learned potential relaxed."]}, "run_times": {"this_property": ["Our DFT code, r²SCAN+rVV10 single point with Bader charges (48 atoms, 36 k-points, spin-polarised): 4.1 min on 16 vCPUs (AMD EPYC)."]}}